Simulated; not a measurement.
{"formula": "AgAlGe2O6", "space_group": "C2/c", "property": "electric field gradients and quadrupole couplings", "method": {"name": "r²SCAN", "program": "dft", "known_error": "In our tests on 74 crystals, 83 quadrupole couplings of various elements lay typically 10% from the measured ones, and within 25% four times in five, though small ones can be far off."}, "notes": ["The gradients are for atoms at rest. Vzz is the tensor's principal value of largest size. A coupling is the size of eQVzz/h, for the isotope's tabulated quadrupole moment Q (Stone, IAEA, INDC(NDS)-0833, 2021). A site's number counts its element's sites in the structure's order.", "The remaining notes are on the crystal's structure and ground state.", "r²SCAN puts Cu's and Ag's filled d levels too high, so such a compound's gap is typically 0.8 to 1.5 eV too narrow, and can close."], "caution": "Some of these results are doubtful; see the notes after them.", "structure": {"cell": {"a": 9.997, "b": 10.932, "c": 5.432, "beta": 112.04}, "sites": [["Ag", "4e", 0, 0.0978, 0.25], ["Al", "4e", 0, 0.7855, 0.25], ["Ge", "8f", 0.1907, 0.417, 0.1875], ["O", "8f", 0.0928, 0.2894, 0.045], ["O", "8f", 0.1233, 0.1125, 0.6932], ["O", "8f", 0.1537, 0.4577, 0.4688]], "relaxed_in": "r²SCAN", "starting_structure": "a calculated one from the Alexandria database"}, "values": {"sites": {"Ag": {"Vzz_1e21_V_per_m2": -12.2, "asymmetry": 1.0}, "Al": {"Vzz_1e21_V_per_m2": -1.62, "asymmetry": 0.44, "Vzz_axis": "at 32° to its shortest bond (to O)", "isotope": "27Al", "quadrupole_coupling_size_MHz": 5.73, "highest_NQR_line_MHz": 1.66}, "Ge": {"Vzz_1e21_V_per_m2": -4.66, "asymmetry": 0.11, "isotope": "73Ge", "quadrupole_coupling_size_MHz": 22.1, "highest_NQR_line_MHz": 3.68}, "O1": {"Vzz_1e21_V_per_m2": 10.7, "asymmetry": 0.38, "isotope": "17O", "quadrupole_coupling_size_MHz": 6.61, "highest_NQR_line_MHz": 1.93}, "O2": {"Vzz_1e21_V_per_m2": 8.78, "asymmetry": 0.38, "isotope": "17O", "quadrupole_coupling_size_MHz": 5.43, "highest_NQR_line_MHz": 1.59}, "O3": {"Vzz_1e21_V_per_m2": 13.0, "asymmetry": 0.42, "isotope": "17O", "quadrupole_coupling_size_MHz": 8.03, "highest_NQR_line_MHz": 2.33}}}, "ground_state": {"method": "r²SCAN", "program": "dft", "energy_above_hull_meV_per_atom": 75, "magnetic_order": "none"}, "notes_on_the_results": {"notes": ["By Löwdin's projections, Al's p orbital along the axis of Vzz holds 0.42 electrons, and the two across it 0.40 each on average. These counts move charge from anions to cations, so they compare only between sites with like neighbours, and to about 0.03 electron. In our tests an imbalance of under 0.2 electron followed the gradient poorly.", "Where the asymmetry is near 1, Vzz's sign and axis say little."]}, "run_times": {"this_property": ["r²SCAN single point with electric field gradients (20 atoms, 168 k-points): 9 s on 16 vCPUs (AMD EPYC).", "r²SCAN single point (20 atoms, 168 k-points): 16 s on 16 vCPUs (AMD EPYC).", "Together these used 6.7 vCPU-minutes."]}}